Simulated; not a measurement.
{"formula": "Sc4SiS2", "space_group": "Cmcm", "property": "orbital make-up of the electronic states", "method": {"name": "r²SCAN, with Löwdin's projections of the states", "program": "our DFT code", "known_error": "In our tests on 61 crystals, our DFT code and VASP agreed within 0.05 eV on a centre and 1 point on a share nine times in ten, but another choice of orbitals often changes a share by 10 to 60% of itself, and typically moves a centre by 0.1 eV, or by 0.3 for an early metal's d and 0.7 for a metal's p."}, "notes": ["Our DFT code projects the states on free atoms' orbitals, made orthogonal by Löwdin's method, and our own script averages over energy, so counts and shares are approximate.", "A shell's centre is the mean energy of the middle 80% of its filled states, over all its element's atoms, and its marks are the means around their 10% and 90% points. Its count includes its share of the bonds, so a formally empty shell has one too.", "Energies are from the Fermi level, and states are counted down to −17 eV. A shell may have gaps between its marks, so its centre is a mean and needn't be a level. Weight in a distant band can pull a mark far out, and the centre too.", "Densities of states are of both spins, and are converged to about 5%, except beside narrow peaks and in dips. Those at the Fermi level are averaged over about 0.1 eV, so beside a steep edge they take in its tail.", "The rest of the states lies in shells that aren't named, such as most elements' outer s, or in no orbital, as between the atoms. Most metals' empty p shells aren't projected on, so their neighbours' counts and shares take in part of that weight.", "The d shell of Sc is wide enough to take in part of the neighbours' states, so its weight in the filled states and at the Fermi level can be too high."], "structure": {"cell": {"a": 3.715, "b": 11.956, "c": 12.155}, "sites": [["Sc", "4a", 0, 0, 0], ["Sc", "4c", 0, 0.4469, 0.25], ["Sc", "8f", 0, 0.2728, 0.6237], ["Si", "4c", 0, 0.108, 0.25], ["S", "8f", 0, 0.3643, 0.0608]], "relaxed_in": "r²SCAN", "starting_structure": "a calculated one from the Alexandria database"}, "values": {"filled_shells": {"Sc 3d": {"electrons_per_atom": 2.0, "centre_eV": -2.38, "lower_mark_eV": -7.4, "upper_mark_eV": -0.2}, "Si 3p": {"electrons_per_atom": 3.4, "centre_eV": -2.29, "lower_mark_eV": -3.7, "upper_mark_eV": -1.3}, "S 3p": {"electrons_per_atom": 4.7, "centre_eV": -5.43, "lower_mark_eV": -6.4, "upper_mark_eV": -4.4}}, "states_at_the_fermi_level_per_eV_per_atom": 0.66, "mean_states_per_eV_per_atom_in_ranges_from_the_fermi_level": {"−1.5 to 0 eV": 0.44, "−0.3 to 0 eV": 0.61, "0 to 0.3 eV": 0.63, "0 to 1.5 eV": 0.7}, "shares_at_the_fermi_level_percent": {"Sc 3d": 84, "S 3p": 2, "Si 3p": 2, "the rest": 11}, "states_at_the_fermi_level_per_eV_per_atom_of_its_element": {"Sc 3d": 0.97, "Si 3p": 0.1, "S 3p": 0.056}}, "ground_state": {"method": "r²SCAN", "program": "our DFT code", "energy_above_hull_meV_per_atom": 35, "magnetic_order": "none"}, "notes_on_the_results": {"notes": ["Within 1.5 eV of the Fermi level the density of states, per eV and atom and averaged over about 0.1 eV, is highest (1.06) at +1.25 eV. Within 1.5 eV of the Fermi level it is lowest (0.089) at the lower end of that range."]}, "run_times": {"this_property": ["Our DFT code, r²SCAN single point with density of states (14 atoms, 300 k-points, 2,166-point k-mesh for the density of states): 39 s on 16 vCPUs (AMD EPYC)."]}}